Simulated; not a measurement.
{"formula": "TlH3F4", "space_group": "R-3c", "property": "band gap", "method": {"name": "HSE06, without phonons or spin–orbit coupling, but for the values that name the coupling", "program": "dft", "known_error": "In our tests on ten halides of Tl or Pb, HSE06 without spin–orbit coupling missed the measured gap by 0.3 eV on average, either way."}, "notes": ["The change that spin–orbit coupling makes to the gap is from HSE06 made self-consistent with it.", "In our tests on five halides of Tl or Pb, HSE06's gap with the coupling was 0.4 to 1.0 eV narrower than the measured one.", "Coordinates of k are in the reciprocal axes of the conventional cell."], "values": {"band_gap_eV": 6.26, "gap_type": "indirect", "valence_top_at": "Γ", "conduction_bottom_at": "zone-boundary point k = (0, 0.5, 1)", "least_direct_gap_eV": 6.77, "least_direct_gap_at": "zone-boundary point k = (0, 0.5, 1)", "band_gap_with_spin_orbit_eV": 6.0, "least_direct_gap_with_spin_orbit_eV": 6.43}, "structure": {"cell": {"a": 7.731, "c": 12.02}, "sites": [["Tl", "6b", 0, 0, 0], ["H", "18e", 0.1842, 0, 0.25], ["F", "6a", 0, 0, 0.25], ["F", "18e", 0.311, 0, 0.25]], "relaxed_in": "r²SCAN", "starting_structure": "a calculated one, made by putting other elements into a structure from the Materials Project or the Crystallography Open Database and relaxing it with the learned potential PET-OMat"}, "ground_state": {"method": "r²SCAN", "program": "dft", "energy_above_hull_meV_per_atom": 0, "band_gap_eV": 5.53, "band_gap_with_spin_orbit_eV": 5.23, "magnetic_order": "none"}, "run_times": {"this_property": ["HSE06 single point with band energies, 2 runs (16 atoms, bands at 1 k-point): 8 s (3×3×3 k-mesh) and 12 s (32 k-points) on 16 vCPUs (AMD EPYC).", "HSE06+SOC single point with band energies (16 atoms, 3×3×3 k-mesh, bands at 1 k-point): 42 s on 16 vCPUs (AMD EPYC).", "Together these used 17 vCPU-minutes."]}}